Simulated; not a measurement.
{"material": "Sr(001) on C-ended WC(0001) (tungsten carbide structure)", "family": "metal films on conducting carbides and nitrides", "design": {"metal": "Sr(001)", "substrate": "WC(0001):C"}, "interface": "Sr(001) on C-ended WC(0001) (tungsten carbide structure)", "metal_structure": "fcc", "model": "A clean film on a clean face, at 0 K. It is strained to a common cell with at least six of its atoms to a layer, and never to a smaller one or a multiple of that, even where the two lattices match, so it usually meets the face at many different sites. The work of adhesion is the work to part them, or twice the metal's surface energy if that is less. The contact angle follows from it by the Young–Dupré equation.", "method": "r²SCAN+rVV10 with PAW at 450 eV, in the DFT code. The learned potential PET-MAD searched for the face's reconstruction and the film's placing, and DFT relaxed the lowest that it found, with the ceramic's lower half held and the film's outer layers rigid. There is no dipole correction. Each material's crystal and surface energy, and an insulator's band edges, were calculated once beforehand, and aren't among this design's timed runs.", "check_against_measurements": {"summary": "The work of adhesion was compared with published wetting, mostly read at second hand (Samsonov 1980, Xiao 1996, Nicholas 1998, Frage 2002, and others). Nearly all is of liquid drops, whose works were divided by 0.78, the median ratio of the liquids' measured tensions to the calculated surface energies. Only six pairs on these crystals were scored, too few for a verdict. Changes between Ag, Cu, Co and Ni on TiN were 0.89 J/m² off, against 1.68 for predicting none. The one change of substrate was 2.7 J/m² off, against a single doubtful angle for Co on ZrN, so the least change is supported only for a change of metal. On TiN and TiC, Ag, Cu, Co and Sn came out 0.5 to 1.2 J/m² too high. Pairs that reacted in the laboratory or were disputed were left out, though some are allowed here, such as Co on TiC. The angle was not scored, and the height is unchecked. Those six are all on the rock salt structure. Two that were found later, Cu on Mo₂C and Ag on Ti₂SnC, were missed by 0.1 and 0.2 J/m². The second was calculated to wet fully, so its value is just twice silver's surface energy. The other structures are unchecked, as are films of Sb, Bi and compounds.", "properties": {"work of adhesion": {"bar": "missed, with an error in a change of 1.30 J/m² where at most 0.45 was allowed, on 4 independent changes where 8 were needed", "least_change_taken_as_resolved": "1.5 J/m²"}}}, "caution": "Some of these results are doubtful; see the notes after them.", "work_of_adhesion_J_per_m2": 0.84, "work_to_part_J_per_m2": 3.08, "work_to_part_before_sides_relax_J_per_m2": 3.44, "work_to_part_by_PET_MAD_J_per_m2": 3.53, "given_back_as_sides_relax_J_per_m2": {"film": 0.24, "ceramic": 0.12}, "contact_angle_degrees": 0, "metal_surface_energy_J_per_m2": 0.42, "ceramic_surface_energy_mean_of_both_faces_J_per_m2": 5.39, "first_layer_above_highest_ceramic_atom_angstrom": 1.85, "first_layer_to_nearest_ceramic_atom": {"Sr–W": {"least_angstrom": 3.2, "mean_angstrom": 3.36, "film_atoms": 6, "film_atoms_near_the_least": 6, "near_means_within_angstrom": 0.35}, "Sr–C": {"least_angstrom": 2.38, "mean_angstrom": 2.47, "film_atoms": 6, "film_atoms_near_the_least": 6, "near_means_within_angstrom": 0.35}}, "in_the_top_angstrom_of_a_cell_of_the_bare_face": "1 C", "area_angstrom2": 109.8, "film_principal_strains": [0.0165, -0.0218], "angle_as_laid_between_film_shortest_in_plane_bond_and_face_shortest_repeat_degrees": 0.0, "k_mesh": [3, 2, 1], "structure_relaxed_by_PET_MAD": {"cell_angstrom": [[-8.72, 0.0, 0.0], [4.36, -12.586, 0.0], [0.0, 0.0, 29.484]], "elements": ["W", "W", "W", "W", "W", "W", "W", "W", "W", "W", "W", "W", "W", "W", "W", "C", "C", "C", "C", "C", "C", "C", "C", "C", "C", "C", "C", "C", "C", "C", "W", "W", "W", "W", "W", "W", "W", "W", "W", "W", "W", "W", "W", "W", "W", "C", "C", "C", "C", "C", "C", "C", "C", "C", "C", "C", "C", "C", "C", "C", "W", "W", "W", "W", "W", "W", "W", "W", "W", "W", "W", "W", "W", "W", "W", "C", "C", "C", "C", "C", "C", "C", "C", "C", "C", "C", "C", "C", "C", "C", "Sr", "Sr", "Sr", "Sr", "Sr", "Sr", "Sr", "Sr", "Sr", "Sr", "Sr", "Sr", "Sr", "Sr", "Sr", "Sr", "Sr", "Sr", "Sr", "Sr", "Sr", "Sr", "Sr", "Sr"], "positions_angstrom": [[-2.907, -10.07, 5.5], [-4.36, -7.552, 5.5], [-5.814, -5.035, 5.5], [-7.267, -2.518, 5.5], [-0.0, -10.07, 5.5], [-1.454, -7.552, 5.5], [-2.907, -5.035, 5.5], [-4.36, -2.518, 5.5], [-5.814, -0.0, 5.5], [2.906, -10.07, 5.5], [1.453, -7.552, 5.5], [-0.0, -5.035, 5.5], [-1.454, -2.518, 5.5], [-2.907, -0.0, 5.5], [-0.0, -0.0, 5.5], [-2.907, -8.391, 6.859], [-4.36, -5.874, 6.859], [-5.814, -3.357, 6.859], [-7.267, -0.839, 6.859], [-0.0, -8.391, 6.859], [-1.454, -5.874, 6.859], [-2.907, -3.357, 6.859], [-4.36, -0.839, 6.859], [-1.454, -10.908, 6.859], [2.906, -8.391, 6.859], [1.453, -5.874, 6.859], [-0.0, -3.357, 6.859], [-1.454, -0.839, 6.859], [1.453, -10.908, 6.859], [-4.36, -10.908, 6.859], [-2.907, -10.069, 8.296], [-4.36, -7.552, 8.296], [-5.813, -5.034, 8.296], [-7.267, -2.517, 8.296], [0.0, -10.069, 8.296], [-1.453, -7.552, 8.296], [-2.907, -5.034, 8.296], [-4.36, -2.517, 8.296], [-5.813, 0.0, 8.296], [2.907, -10.069, 8.296], [1.453, -7.552, 8.296], [0.0, -5.034, 8.296], [-1.453, -2.517, 8.296], [-2.907, 0.0, 8.296], [0.0, 0.0, 8.296], [-2.906, -8.392, 9.659], [-4.359, -5.87, 9.669], [-5.815, -3.352, 9.655], [-7.266, -0.836, 9.678], [-0.001, -8.395, 9.654], [-1.456, -5.873, 9.656], [-2.906, -3.355, 9.654], [-4.363, -0.838, 9.664], [-1.454, -10.911, 9.676], [2.912, -8.385, 9.65], [1.458, -5.873, 9.655], [0.003, -3.355, 9.641], [-1.454, -0.837, 9.658], [1.454, -10.907, 9.641], [-4.356, -10.908, 9.652], [-2.891, -10.063, 11.204], [-4.349, -7.536, 11.173], [-5.804, -5.028, 11.221], [-7.266, -2.502, 11.198], [-0.001, -10.078, 11.198], [-1.454, -7.557, 11.216], [-2.904, -5.029, 11.224], [-4.355, -2.506, 11.186], [-5.814, -0.001, 11.257], [2.919, -10.048, 11.19], [1.463, -7.554, 11.208], [0.006, -5.054, 11.192], [-1.452, -2.514, 11.169], [-2.9, -0.01, 11.187], [-0.001, -0.006, 11.221], [-2.899, -8.391, 12.383], [-4.348, -5.868, 12.448], [-5.822, -3.322, 12.357], [-7.282, -0.844, 12.476], [0.008, -8.413, 12.369], [-1.461, -5.874, 12.383], [-2.867, -3.321, 12.368], [-4.343, -0.857, 12.4], [-1.432, -10.896, 12.459], [2.927, -8.358, 12.362], [1.48, -5.875, 12.379], [0.003, -3.405, 12.302], [-1.461, -0.843, 12.398], [1.496, -10.902, 12.313], [-4.373, -10.886, 12.337], [-3.131, -11.514, 14.272], [-4.571, -14.744, 14.28], [-4.337, -19.367, 14.259], [-8.308, -11.755, 14.275], [0.006, -16.421, 14.272], [-0.004, -20.253, 14.378], [-1.85, -9.391, 17.854], [-1.882, -13.64, 17.869], [-2.049, -17.824, 17.872], [-6.27, -9.43, 17.831], [-6.293, -13.599, 17.919], [-6.411, -17.769, 17.841], [-4.125, -11.502, 20.951], [-4.125, -15.698, 20.951], [-4.125, -19.893, 20.951], [-8.485, -11.502, 20.951], [0.235, -15.698, 20.951], [0.235, -19.893, 20.951], [-1.945, -9.405, 23.984], [-1.945, -13.6, 23.984], [-1.945, -17.796, 23.984], [-6.305, -9.405, 23.984], [-6.305, -13.6, 23.984], [-6.305, -17.796, 23.984]]}, "structure_relaxed_by_DFT": {"cell_angstrom": [[-8.72, 0.0, 0.0], [4.36, -12.586, 0.0], [0.0, 0.0, 29.484]], "elements": ["W", "W", "W", "W", "W", "W", "W", "W", "W", "W", "W", "W", "W", "W", "W", "C", "C", "C", "C", "C", "C", "C", "C", "C", "C", "C", "C", "C", "C", "C", "W", "W", "W", "W", "W", "W", "W", "W", "W", "W", "W", "W", "W", "W", "W", "C", "C", "C", "C", "C", "C", "C", "C", "C", "C", "C", "C", "C", "C", "C", "W", "W", "W", "W", "W", "W", "W", "W", "W", "W", "W", "W", "W", "W", "W", "C", "C", "C", "C", "C", "C", "C", "C", "C", "C", "C", "C", "C", "C", "C", "Sr", "Sr", "Sr", "Sr", "Sr", "Sr", "Sr", "Sr", "Sr", "Sr", "Sr", "Sr", "Sr", "Sr", "Sr", "Sr", "Sr", "Sr", "Sr", "Sr", "Sr", "Sr", "Sr", "Sr"], "positions_angstrom": [[-2.907, -10.07, 5.5], [-4.36, -7.552, 5.5], [-5.814, -5.035, 5.5], [-7.267, -2.518, 5.5], [-0.0, -10.07, 5.5], [-1.454, -7.552, 5.5], [-2.907, -5.035, 5.5], [-4.36, -2.518, 5.5], [-5.814, -0.0, 5.5], [2.906, -10.07, 5.5], [1.453, -7.552, 5.5], [-0.0, -5.035, 5.5], [-1.454, -2.518, 5.5], [-2.907, -0.0, 5.5], [-0.0, -0.0, 5.5], [-2.907, -8.391, 6.859], [-4.36, -5.874, 6.859], [-5.814, -3.357, 6.859], [-7.267, -0.839, 6.859], [-0.0, -8.391, 6.859], [-1.454, -5.874, 6.859], [-2.907, -3.357, 6.859], [-4.36, -0.839, 6.859], [-1.454, -10.908, 6.859], [2.906, -8.391, 6.859], [1.453, -5.874, 6.859], [-0.0, -3.357, 6.859], [-1.454, -0.839, 6.859], [1.453, -10.908, 6.859], [-4.36, -10.908, 6.859], [-2.907, -10.069, 8.296], [-4.36, -7.552, 8.296], [-5.813, -5.034, 8.296], [-7.267, -2.517, 8.296], [0.0, -10.069, 8.296], [-1.453, -7.552, 8.296], [-2.907, -5.034, 8.296], [-4.36, -2.517, 8.296], [-5.813, 0.0, 8.296], [2.907, -10.069, 8.296], [1.453, -7.552, 8.296], [0.0, -5.034, 8.296], [-1.453, -2.517, 8.296], [-2.907, 0.0, 8.296], [0.0, 0.0, 8.296], [-2.905, -8.392, 9.661], [-4.36, -5.87, 9.666], [-5.815, -3.354, 9.658], [-7.265, -0.836, 9.673], [-0.0, -8.394, 9.658], [-1.459, -5.875, 9.66], [-2.907, -3.354, 9.658], [-4.364, -0.84, 9.662], [-1.454, -10.91, 9.672], [2.906, -8.385, 9.652], [1.457, -5.875, 9.659], [-0.001, -3.36, 9.65], [-1.452, -0.839, 9.66], [1.456, -10.909, 9.647], [-4.359, -10.912, 9.657], [-2.891, -10.062, 11.182], [-4.351, -7.538, 11.153], [-5.807, -5.035, 11.2], [-7.266, -2.499, 11.174], [-0.01, -10.072, 11.178], [-1.464, -7.554, 11.19], [-2.914, -5.033, 11.203], [-4.358, -2.509, 11.167], [-5.819, -0.005, 11.234], [2.912, -10.058, 11.161], [1.458, -7.554, 11.184], [-0.001, -5.047, 11.171], [-1.458, -2.512, 11.157], [-2.902, -0.014, 11.164], [-0.008, -0.005, 11.205], [-2.902, -8.389, 12.336], [-4.354, -5.884, 12.39], [-5.84, -3.328, 12.299], [-7.276, -0.838, 12.42], [0.0, -8.414, 12.298], [-1.466, -5.862, 12.32], [-2.87, -3.328, 12.311], [-4.351, -0.863, 12.337], [-1.436, -10.896, 12.398], [2.922, -8.361, 12.29], [1.476, -5.859, 12.321], [0.006, -3.392, 12.253], [-1.475, -0.828, 12.348], [1.483, -10.897, 12.247], [-4.372, -10.875, 12.282], [-3.108, -11.479, 14.254], [-4.516, -14.696, 14.256], [-4.369, -19.372, 14.239], [-8.28, -11.77, 14.261], [-0.016, -16.47, 14.24], [-0.039, -20.28, 14.348], [-1.857, -9.393, 17.795], [-1.885, -13.648, 17.797], [-2.087, -17.843, 17.818], [-6.277, -9.459, 17.774], [-6.307, -13.601, 17.876], [-6.438, -17.778, 17.798], [-4.137, -11.516, 20.921], [-4.137, -15.712, 20.921], [-4.137, -19.907, 20.921], [-8.497, -11.516, 20.921], [0.223, -15.712, 20.921], [0.223, -19.907, 20.921], [-1.957, -9.418, 23.954], [-1.957, -13.614, 23.954], [-1.957, -17.809, 23.954], [-6.317, -9.418, 23.954], [-6.317, -13.614, 23.954], [-6.317, -17.809, 23.954]]}, "work_of_adhesion_is_capped": "The calculated work to part is larger than the metal's own work of cohesion, so the work of adhesion is the latter. The work to part is the interface's, and a margin of under about 0.1 J/m² doesn't settle which would break first.", "notes_on_the_results": {"warnings": ["The first layer's atoms have moved sideways against one another by 0.8 Å in rms, so that layer has turned or rearranged under the rest of the film, and the results are for that structure. In PET-MAD this placing takes 3.53 J/m² to part, against a median of 3.51 for all 16."]}, "run_times": ["search of a film's placings with PET-MAD (114 atoms): 197 s on 16 vCPUs (AMD EPYC).", "r²SCAN+rVV10 relaxation of a slab, 5 runs (24 to 114 atoms): 23 to 358 s each on 16 vCPUs (AMD EPYC)."]}